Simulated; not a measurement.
{"formula": "NbCoSn", "space_group": "F-43m", "property": "Seebeck coefficient against doping and temperature", "of": {"carriers": "electrons"}, "method": {"name": "Boltzmann equation at a constant relaxation time, on r²SCAN's bands with spin–orbit coupling", "program": "The DFT code and BoltzTraP2 26.3.1", "known_error": "In our only tests with gaps over 1 eV in r²SCAN, on three oxides and TiCoSb, whose gaps reach 2.2 eV, it fell short of all 14 measured coefficients, typically by a third."}, "notes": ["BoltzTraP2 interpolated the bands from 217 k-points that symmetry leaves distinct, and misses further points near the edges by about 1 meV.", "In an intermetallic compound of a transition metal, HSE06 can make the gap far too wide.", "Each mass is that of one parabolic band with as many electrons and the same conductivity or Seebeck coefficient. Those are of the electrons alone, and count the undoped crystal's own among them.", "While one sign of carrier conducts, the coefficient depends on how the relaxation time changes with energy, and not on its length. The second set of values has scattering in proportion to the density of states, which in doped crystals missed measurements by more, nearly always falling short, and sometimes had the wrong sign.", "Doping only moves the Fermi level in the static crystal's bands, which is crude at 10²¹ per cm³. Phonon drag and polarons are left out, and whether the crystal can be so doped or so heated isn't calculated.", "The remaining notes are on the crystal's structure and ground state.", "In an intermetallic compound, boride, carbide or silicide of a transition metal, the gap in r²SCAN can be too wide as well as too narrow."], "caution": "Some of these results are doubtful; see the notes after them.", "structure": {"cell": {"a": 5.93}, "sites": [["Nb", "4a", 0, 0, 0], ["Co", "4c", 0.25, 0.25, 0.25], ["Sn", "4b", 0.5, 0.5, 0.5]], "relaxed_in": "r²SCAN", "starting_structure": "a calculated one from the Materials Project"}, "values": {"net_doping_per_cm3": [1e+18, 1e+19, 1e+20, 1e+21], "seebeck_coefficient_microvolt_per_K": {"300 K": [-635, -437, -246, -100], "600 K": [-742, -544, -348, -170], "900 K": [-365, -592, -406, -217]}, "seebeck_coefficient_with_scattering_by_density_of_states_microvolt_per_K": {"300 K": [-575, -378, -192, -62], "600 K": [-676, -478, -284, -116], "900 K": [-547, -531, -339, -156]}, "conductivity_over_relaxation_time_1e18_per_ohm_m_s": {"300 K": [0.02, 0.2, 2.0, 20], "600 K": [0.02, 0.2, 2.0, 20], "900 K": [0.037, 0.2, 2.0, 20]}, "undoped_seebeck_coefficient_microvolt_per_K": {"600 K": 111, "900 K": 39}, "undoped_seebeck_coefficient_with_scattering_by_density_of_states_microvolt_per_K": {"600 K": -433, "900 K": -339}, "undoped_conductivity_over_relaxation_time_1e18_per_ohm_m_s": {"600 K": 0.00041, "900 K": 0.032}, "undoped_carriers_of_each_sign_per_cm3": {"600 K": 9600000000000000.0, "900 K": 8e+17}, "fermi_level_above_the_conduction_band_bottom_eV": {"300 K": [-0.12, -0.06, 0.0, 0.11], "600 K": [-0.31, -0.19, -0.06, 0.09], "900 K": [-0.49, -0.33, -0.15, 0.05]}, "conductivity_mass_in_electron_masses": {"300 K": [1.4, 1.4, 1.4, 1.4], "600 K": [1.4, 1.4, 1.4, 1.4], "900 K": [1.4, 1.4, 1.4, 1.4]}, "seebeck_mass_in_electron_masses": {"300 K": [3.0, 3.0, 3.1, 3.6], "600 K": [3.4, 3.4, 3.5, 3.7], "900 K": [3.6, 3.6, 3.6, 3.7]}, "highest_power_factor_over_relaxation_time_1e10_W_per_m_K2_s": {"300 K": 20, "600 K": 59, "900 K": 93}, "doping_at_that_power_factor_per_cm3": {"300 K": 1e+21, "600 K": 1e+21, "900 K": 1e+21}, "seebeck_coefficient_at_that_power_factor_microvolt_per_K": {"300 K": -100, "600 K": -170, "900 K": -217}, "gap_of_these_bands_eV": 1.14}, "ground_state": {"method": "r²SCAN", "program": "dft", "energy_above_hull_meV_per_atom": 0, "magnetic_order": "none"}, "notes_on_the_results": {"notes": ["The undoped crystal's own electrons and holes change the coefficient by 10 μV/K or more up to 10¹⁹ per cm³ at 900 K, and the second set's often at heavier doping and lower temperature too. Those values hang on the gap, and on giving electrons and holes the same relaxation time. HSE06 gives these bands a gap of 1.41 eV.", "The bands have a gap of 1.14 eV, against a gap of 1.17 eV without spin–orbit coupling.", "Within 0.3 eV of their bottom, the conduction bands have minima at X (3 valleys) and at X (3 valleys, 0.11 eV higher). Valleys with a barrier of under 15 meV between them count as one.", "The undoped values hang on the gap, and the coefficient above all on the assumption that electrons and holes have the same relaxation time. At 600 and 900 K the two sets disagree even in its sign, so the bands alone don't settle it. At 600 K they hold only for a perfect crystal, since a real one's defects can outnumber so few carriers. At 600 K the coefficient can be tens of μV/K off, since the sums count no state over 18 kT from the Fermi level. At 300 K the gap is too wide for the sums to give them.", "The highest power factor is sought among the dopings of 10¹⁷ to 10²¹ per cm³ that give the coefficient the carriers' own sign, and leave the Fermi level within 0.5 eV of the gap. At 300, 600 and 900 K it is still rising at one of those limits.", "The remaining notes are on the crystal's structure and ground state.", "Learned potentials relaxed some other structures of this formula and put them higher, and DFT didn't calculate them, so one may still be lower."]}, "run_times": {"this_property": ["r²SCAN+SOC single point with band energies, 3 runs (3 atoms, 6×6×6 k-mesh): from 9 s (bands at 35 k-points) to 17 s (bands at 148 k-points) on 4 vCPUs (AMD EPYC), summing to 36 s.", "BoltzTraP2, band interpolation and Boltzmann transport (3 atoms, 14 bands, 217 irreducible k-points): 17 s on 4 vCPUs (Intel Xeon).", "BoltzTraP2, band interpolation and search for valleys (3 atoms, 14 bands, 217 irreducible k-points): 7 s on 4 vCPUs (Intel Xeon).", "Together these used 4.0 vCPU-minutes."]}}